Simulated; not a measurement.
{"formula": "CeCu2Al5", "space_group": "Immm", "property": "plasma frequency and Fermi velocity", "method": {"name": "r²SCAN", "program": "The DFT code and BoltzTraP2 26.3.1", "known_error": "In our tests on 28 metals, its plasma frequencies missed the measured ones by 13% in the median and were mostly too high, most of all in the magnets Fe and FeSn, at 1.7 and 2.6 times the measured."}, "notes": ["BoltzTraP2 interpolated the bands from 645 irreducible k-points. The sums over the Fermi surface are at 300 K, without spin–orbit coupling. The plasma frequency is Drude's, unscreened. All electrons are taken to have one mean free path λ, which isn't calculated. Correlations that make electrons heavier are left out.", "These are the figures of the magnetic order that is given, and can change much with that order.", "Where Ce's 4f states lie at the Fermi level, their correlation can make the real velocity and plasma frequency far lower.", "The remaining notes are on the crystal's structure and ground state.", "r²SCAN leaves the 4f electron of trivalent Ce at the Fermi level, which can make an insulator a metal. A partly filled 4f shell has several states in r²SCAN, and a calculation can end in one that is up to 0.1 eV per atom above the lowest.", "r²SCAN can give a metal moments that are too large, or that the real one lacks, and can choose the wrong order."], "caution": "The crystal's structure or ground state is in some doubt; see the notes after the results.", "structure": {"cell": {"a": 4.012, "b": 7.096, "c": 9.683}, "sites": [["Ce", "2a", 0, 0, 0], ["Cu", "4j", 0.5, 0, 0.2557], ["Al", "2d", 0.5, 0, 0.5], ["Al", "8l", 0, 0.1886, 0.3482]], "relaxed_in": "r²SCAN", "starting_structure": "a calculated one from the Alexandria database"}, "values": {"plasma_frequency_eV": 3.75, "rms_fermi_velocity_1e5_m_per_s": 5.29, "resistivity_times_mean_free_path_1e-16_ohm_m2": 20.6, "lowest_plasma_frequency_eV": 3.36, "highest_plasma_frequency_eV": 4.14, "resistivity_times_mean_free_path_along_best_axis_1e-16_ohm_m2": 17.6, "resistivity_times_mean_free_path_along_worst_axis_1e-16_ohm_m2": 24.2, "spin_polarisation_of_current_percent": -22}, "ground_state": {"method": "r²SCAN", "program": "dft", "energy_above_hull_meV_per_atom": 0, "magnetic_order": "ferromagnetic", "kind_of_order_is_decided_in_this_method": false}, "notes_on_the_results": {"notes": ["The plasma frequency is 4.14 eV along a, 3.71 along c and 3.36 along b, with a root mean square of 3.75.", "The resistivity times λ is 17.6 × 10⁻¹⁶ Ω m² along a, 21.0 along c and 24.2 along b, with a harmonic mean of 20.6.", "The mean plasma frequency is 2.35 eV for the majority spin and 2.93 eV for the minority spin, which add in squares. In these sums the two spins have 0.18 and 0.15 states per eV and atom, with root-mean-square velocities of 4.48 and 6.12 × 10⁵ m/s. With one relaxation time, the current's spin polarisation is 22%, in favour of the minority spin.", "The remaining notes are on the crystal's structure and ground state.", "The magnetic order is undecided, since the lowest states are too close to rank with confidence.", "The magnetic order is in doubt, since the runs that ranked the orders may have filled the orbitals differently."]}, "run_times": {"this_property": ["r²SCAN single point with band energies, 5 runs (8 atoms, 640 k-points, spin-polarised): from 34 s (bands at 98 k-points) to 73 s (bands at 645 k-points) on 16 vCPUs (Intel Xeon), summing to 4.7 min.", "BoltzTraP2, band interpolation and Boltzmann transport, 3 runs (8 atoms, 11 bands): from 10 s (244 irreducible k-points) to 11 s (645 irreducible k-points) on 4 vCPUs (AMD EPYC), summing to 32 s.", "Together these used 78 vCPU-minutes."]}}